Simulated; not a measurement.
{"step": "Hf(HN(CH3)2)N* → HfN* + HN(CH3)2*", "face": "HfN(100)", "about": "Part of a network of reactions for the thermal atomic layer deposition of HfN on itself. The slab was cut from the crystal at rev-vdW-DF2's lattice (a = 4.529 Å), and is 6.9 Å thick, with its lowest 50% of atoms held and Hf and N outermost. In rev-vdW-DF2 it had the lowest surface energy of 6 endings with the film's own formula, of 6 low-index faces that aren't polar, each in its smallest cell. In rev-vdW-DF2's tests of this slab with Cl, CO and an adatom, a finer k-mesh than the energies' moved an energy of adsorption by up to 0.02 eV (1.1%), a wider cell (where the site was the same) by 0.01 eV (0.6%), and more held layers by 0.07 eV (3.0%), where the percentages are of those energies' mean size. Its low work function can bring the program's warning of density in the vacuum, but 7.5 Å more vacuum moved the energies of NH₃, NH₂ and Br by at most 0.001 eV (0.1% of their binding). Vibrations are taken on a rigid slab, so by the reduced mass the stretch of a bond to one of its N, other than H's, can be a quarter or more too low.", "method": "Plane-wave PAW DFT in our DFT code. rev-vdW-DF2 made the structures and vibrations, from starts that learned potentials proposed, and r²SCAN+rVV10, optB88-vdW and RPBE are single points on those structures. optB88-vdW is close kin to rev-vdW-DF2, so their agreement shows little, and RPBE has no dispersion, so it binds large fragments too weakly. A star marks what is adsorbed. Each fragment is alone in its cell on a clean face, where a film that grows is crowded and rough. Energies are electronic, with no zero-point energy unless they say so. The slab is Hf40N40, with its lowest 40 atoms held, in a cell of 1.03 nm² by 27.5 Å, with a dipole correction. Its k-mesh is 2×2 shifted for structures and 3×3 for energies, which are extrapolated from a Gaussian smearing of 0.2 eV. Each energy had a search for lower electronic states. rev-vdW-DF2's also tested for a magnet, and the other methods have spin only where it found one. Wavenumbers are with the slab held still, so by the reduced mass the stretch of a bond to one of its atoms is too low, by up to about half where that atom is much the lighter. Reactants and products are each at their lowest found, and apart, from runs that aren't among those timed here. Atoms count as bonded within 1.22 times the sum of their covalent radii plus 0.1 Å, and hollows of different stacking aren't told apart.", "search": "The learned potential PET-MAD began 18 scans and 40 guesses with the bonds half made, and refined the lowest, which it also tried at 24 other places. Another learned potential climbed from 32 copies of the lowest tops. DFT tried 1 of the lowest paths, and a lower one may exist. Moves between sites and conformers are taken to be faster than the step. One calculator jumped between all these structures, which is the likely cause of any warning on its trajectory's energy.", "known_errors": ["Against 15 barriers of small molecules on Ru, Rh, Ir and NiAl, derived from measurements (three are those of functionals that match molecular beams, one of them RPBE), the mean absolute error was 0.41 eV (46% of the mean size) in rev-vdW-DF2, 0.50 (55%) in r²SCAN+rVV10, 0.35 (39%) in optB88-vdW and 0.16 (18%) in RPBE. On average rev-vdW-DF2 put the 7 from the gas 0.56 eV (77%) too low, the 5 splittings on the surface 0.29 eV (31%) too low and the 3 recombinations 0.28 eV (22%) too high. In rev-vdW-DF2, 29 differences between them of over 0.2 eV (0.87 on average) were 58% off, and 86% had the right sign. So rev-vdW-DF2 missed our pass mark (0.2 eV and 25%, with differences under 50% off and 85% right in sign). RPBE met it. Trends between faces are barely tested. No measured case had a halogen, a precursor or a large ligand, or was on Mo or a silicide.", "In all 26 whole reactions that were checked against tabulated enthalpies (of metal halides, carbonyls and RuO₄), all four methods put the way from the gaseous precursor to the film too far uphill, by a mean 1.6 to 1.9 eV a molecule (47% to 57% of the mean size). Their spread doesn't show this error, and how it's shared among the steps is unknown.", "A random 162 steps were searched again on PET-MAD alone, about three times as hard and from another seed. In rev-vdW-DF2 its top was over 0.1 eV lower (about 14% of a typical barrier) in 24, and that much higher in 11. Only 10 of the lower ones were converged saddles that lead to the products, and those were at most 0.5 eV lower.", "As a test of the program alone, VASP made r²SCAN+rVV10 single points on the same structures for 1099 steps of smaller fragments without spin. Its barriers differed from our DFT code's by a mean 0.004 eV (0.6% of their mean size), and by at most 0.03."], "outcome": "The top is a saddle that was converged on DFT's forces, with a negative curvature along its mode. DFT relaxations from its two sides gave the structures before and after it. Those could stop at 0.05 eV/Å, so either may be a shelf and no true minimum.", "top_above_the_reactants_eV": {"rev-vdW-DF2": 0.73, "r²SCAN+rVV10": 0.78, "optB88-vdW": 0.73, "RPBE": 1.1, "range": "0.37 eV, 44% of their mean size (0.05 eV without RPBE)"}, "reaction_energy_eV": {"rev-vdW-DF2": 0.07, "r²SCAN+rVV10": 0.1, "optB88-vdW": 0.03, "RPBE": 0.47, "range": "0.44 eV, 263% of their mean size (0.07 eV without RPBE)", "signs": "too near zero to tell"}, "rates": {"about": "By transition-state theory, at kT/h over the highest in free energy of the top and the two sides, with no tunnelling, diffusion or count of equivalent paths. Where two fragments meet, a constant is per site, and is to be multiplied by both coverages. The adsorbate's atoms vibrate harmonically on a rigid slab, with imaginary modes and those under 50 cm⁻¹ raised to that, which understates the entropy of what is loosely bound.", "°C": [200, 300, 400], "forward": {"rev-vdW-DF2_zero_point_change_to_the_top_eV": -0.04, "rev-vdW-DF2_prefactor_over_the_top_at_300_°C_per_s": "2.0e+12", "log10_rate_constant_per_s": {"rev-vdW-DF2": [4.9, 6.2, 7.1], "r²SCAN+rVV10": [4.4, 5.8, 6.8], "optB88-vdW": [4.9, 6.2, 7.1], "RPBE": [0.9, 2.9, 4.3], "range": [4.0, 3.3, 2.8], "range_without_RPBE": [0.5, 0.4, 0.3]}}, "backward": {"rev-vdW-DF2_zero_point_change_to_the_top_eV": -0.03, "rev-vdW-DF2_prefactor_over_the_top_at_300_°C_per_s": "7.3e+12", "log10_rate_constant_per_s": {"rev-vdW-DF2": [6.1, 7.3, 8.2], "r²SCAN+rVV10": [6.0, 7.2, 8.1], "optB88-vdW": [5.7, 7.0, 7.9], "RPBE": [6.4, 7.6, 8.4], "range": [0.7, 0.6, 0.5], "range_without_RPBE": [0.4, 0.3, 0.3]}}}, "in_rev-vdW-DF2": {"apart": {"Hf(HN(CH3)2)N*": "Hf to 4 Hf and 1 N; N to 1 Hf", "HfN*": "Hf to 4 Hf and 1 N; N to 1 Hf", "HN(CH3)2*": "N to 1 Hf"}, "along_the_path": {"before": {"eV_against_the_top_on_the_structures_mesh": -0.72, "parting_Hf1–N6_Å": 2.37, "bonded": "Hf to 4 Hf and 1 N; N to 1 Hf"}, "top": {"eV_against_the_top_on_the_structures_mesh": 0.0, "parting_Hf1–N6_Å": 2.65, "bonded": "Hf to 4 Hf and 1 N; N to 1 Hf (×2)"}, "after": {"eV_against_the_top_on_the_structures_mesh": -0.29, "parting_Hf1–N6_Å": 3.53, "bonded": "Hf to 4 Hf and 1 N; N to 1 Hf (×2)"}}, "at_the_top": {"bonds_to_the_slab_Å": {"Hf1–N(s)": [2.12], "Hf1–Hf(s)": [2.98, 3.17, 3.18, 3.25], "N6–Hf(s)": [2.82], "N12–Hf(s)": [2.02]}, "own_bonds_Å": {"Hf1–N6": 2.65, "C2–N6": 1.48, "N6–C8": 1.48, "Hf1–N12": 1.87}, "bader_charge_e": -0.3, "bader_charges_e": {"Hf1": 1.2, "C2": 0.28, "N6": -1.07, "C8": 0.29, "N12": -1.42}, "work_function_eV": {"clean": 2.87, "with_it": 2.8}, "d_band_centre_of_the_bonded_atoms_when_clean_eV": 1.45, "largest_move_of_a_slab_atom_Å": 0.32, "wavenumbers_cm-1": "91i 52 63 71 100 102 132 154 177 189 207 275 391 572 749 851 991 1017 1044 1097 1179 1253 1373 1391 1409 1412 1430 1436 1450 2884 2910 2949 2996 3003 3020 3107", "structure_Å": "Hf1 0.00 0.00 2.10; C2 2.85 0.10 3.54; H3 3.17 0.93 2.90; H4 3.68 -0.21 4.20; H5 2.02 0.45 4.19; N6 2.37 -1.01 2.69; H7 3.17 -1.26 2.07; C8 2.07 -2.24 3.46; H9 2.95 -2.59 4.02; H10 1.25 -2.03 4.17; H11 1.70 -3.01 2.77; N12 -0.88 -1.65 2.15; Hf(s) 1.02 2.18 -0.08; Hf(s) 2.07 -0.94 -0.11; Hf(s) -2.07 1.16 -0.02; Hf(s) -1.07 -2.01 0.17; N(s) 0.00 0.06 -0.01"}}, "run_times": ["a search for a fragment's poses with the learned potential PET-MAD (92 atoms): 1,001 s on 16 vCPUs (Intel Xeon).", "a search for a step's saddles with the learned potential PET-MAD (92 atoms): 2,305 s on 16 vCPUs (Intel Xeon).", "rev-vdW-DF2 search for a saddle and its ends in our DFT code, with the learned potential PET-MAD choosing the steps (92 atoms): 949 s on 16 vCPUs (AMD EPYC).", "rev-vdW-DF2 relaxation of a slab in our DFT code (80 atoms): 41 s on 16 vCPUs (AMD EPYC).", "rev-vdW-DF2 single point on a slab in our DFT code, with a search for lower electronic states, 3 runs (80 to 92 atoms): 36 to 578 s each on 16 vCPUs (AMD EPYC).", "r²SCAN+rVV10 single point on a slab in our DFT code, with a search for lower electronic states, 2 runs (80 to 92 atoms): 328 to 499 s each on 16 vCPUs (Intel Xeon).", "optB88-vdW single point on a slab in our DFT code, with a search for lower electronic states, 2 runs (80 to 92 atoms): 99 to 195 s each on 16 vCPUs (Intel Xeon).", "RPBE single point on a slab in our DFT code, with a search for lower electronic states, 2 runs (80 to 92 atoms): 116 to 206 s each on 16 vCPUs (Intel Xeon).", "searches for saddles and their ends with a learned potential, and not DFT (92 atoms): 37 s on one shared H100.", "rev-vdW-DF2 force constants of an adsorbate by finite differences in our DFT code, 2 runs (92 atoms): 770 to 1,662 s each on 16 vCPUs (AMD EPYC, Intel Xeon)."]}